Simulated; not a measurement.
{"formula": "Cs6ZnFeO5", "space_group": "Cm", "property": "band gap", "method": {"name": "HSE06, without phonons or spin–orbit coupling", "program": "dft", "known_error": "In our tests on 44 magnetic insulators of 3d metals, HSE06 missed the measured gap, mostly an edge of absorption, by 0.7 eV on average, and was usually too wide."}, "notes": ["Whether the gap is direct is judged in the zone of the magnetic cell, which is twice as large as the crystal's primitive cell and folds its bands.", "Excitations within a partly filled d shell can absorb light far below this gap.", "The remaining notes are on the crystal's structure and ground state.", "r²SCAN+U+rVV10 can choose the wrong magnetic order, or give one to a crystal that really has none."], "caution": "The crystal's structure or ground state is in some doubt; see the notes after the results.", "values": {"band_gap_eV": 2.57, "gap_type": "indirect", "least_direct_gap_eV": 2.63, "sizes_of_the_largest_moments_within_atomic_spheres_μB": {"Fe": 3.27, "O": 0.14}}, "structure": {"cell": {"a": 7.392, "b": 12.234, "c": 7.233, "beta": 95.4}, "sites": [["Cs", "2a", 0, 0, 0], ["Cs", "2a", 0.294, 0, 0.628], ["Cs", "4b", 0.1308, 0.2584, 0.3187], ["Cs", "4b", 0.1409, 0.2883, 0.8185], ["Zn", "2a", 0.436, 0, 0.1439], ["Fe", "2a", 0.8298, 0, 0.5105], ["O", "2a", 0.6008, 0, 0.3657], ["O", "4b", 0.3429, 0.1322, 0.0439], ["O", "4b", 0.4401, 0.3694, 0.5929]], "relaxed_in": "r²SCAN+U+rVV10 (U = 2.5 eV on Fe)", "starting_structure": "a calculated one from the Open Quantum Materials Database"}, "ground_state": {"method": "r²SCAN+U+rVV10", "program": "dft", "energy_above_hull_meV_per_atom": 8, "band_gap_eV": 2.03, "magnetic_order": "antiferromagnetic", "kind_of_order_is_decided_in_this_method": false}, "notes_on_the_results": {"notes": ["The remaining notes are on the crystal's structure and ground state.", "The magnetic order is undecided, since the lowest states are too close to rank with confidence. The spins lie 7.1 Å or more apart and hardly couple, so they would be paramagnetic at all but the lowest temperatures.", "The gap depends on the order: in r²SCAN+U+rVV10 and on the same k-points, another state, with a net moment of 4.0 μB per formula unit, has a gap that is 0.14 eV narrower."]}, "run_times": {"this_property": ["HSE06 single point with band energies (26 atoms, 12 k-points, bands at 7 k-points, spin-polarised): 69 s on 32 vCPUs (Intel Xeon)."]}}